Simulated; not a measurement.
{"material": "amorphous SiO₂/largely crystalline HfO₂ with an oxide layer of 50% La and 50% Lu, at 10.9×10¹⁴ cations/cm²", "family": "thinner and thicker dipole layers between amorphous silica and largely crystalline hafnia", "design": {"dopant": "La", "codopant": "Lu", "share": 50, "cations": 12}, "added_cations_1e14_per_cm2": {"La": 5.44, "Lu": 5.44}, "method": "Learned potentials made this structure. NEP89 quenched the two films, and PET-MAD relaxed them, and then, with every mass set to 25 u, melted the middle of the stack at 5000 K, held it at 3200 K for 4.5 ps, cooled it to 1400 K in 9 ps and then to 100 K, and relaxed it. r²SCAN at 500 eV (PAW, Γ point, dipole correction) then relaxed it for up to 12 steps, towards 0.12 eV/Å. Atoms tagged 0 stayed where the potentials put them, and those tagged 2 moved as one body. The undoped stacks' and crystalline oxides' values were calculated beforehand in the DFT code, with the same PAW files. A threshold shift is the vacuum step of a blank, which is the same stack with a layer of HfO₂, less this stack's. The blank's layer has as many cations as this one. What HSE06 adds to the blank is taken from a blank with eight. No cell was tested for whether bonds still join the silica to the hafnia.", "check_against_measurements": "At this dose the method failed its check. With La, Al and Y, mean shifts from the blank were 0.37 V off, where predicting no shift gives 0.29, though the three came out in the measured order. From the stack with no layer, which wasn't the check's zero, they were 0.20 V off. The measured values were interpolated or scaled from other doses, and the other elements and quantities are unchecked at this one. Measured with La alone, in other stacks: −55 mV for each 10¹⁴/cm² (Suarez-Segovia et al., IEEE Electron Device Letters), and −0.35 V from a cap of unknown dose (Sato et al., VLSI Symposium 2008). No measured shift was compared for Lu.", "limits": "There is no silicon channel, gate metal or fixed charge, and the layer was put at the interface by hand. The potentials have no explicit long-range electrostatics. PET-MAD's energies favour large dipoles more than r²SCAN's do, so it probably exaggerates differences between layers. The slab's free faces can set its gap. The melt's height is fixed by an assumed volume for each oxide, which the added thickness mostly repeats.", "note": "This is one small glass. Its step scatters from glass to glass by 0.6 to 1.2 V, depending on the layer, so only the mean of many is a prediction. A state's shares are as the DFT code divides it among the atoms, and another division would give other shares.", "zero_of_the_shifts": "The blank only adds HfO₂ to HfO₂, which should shift nothing, yet its vacuum step lies 0.41 ± 0.05 V from that of the stack with no layer, for an unknown cause. So the zero of these shifts is unsure by about that much, and those from the blank were mostly more negative than the measured ones.", "threshold_shift_of_all_cells_V": {"mean": -0.626, "standard_error": 0.07, "cells": 127, "mean_from_the_stack_with_no_layer": -0.213}, "r2SCAN": {"vacuum_step_hafnia_less_silica_eV": -1.322, "slab_gap_eV": 3.997, "highest_filled_state_shares": {"O": 0.9, "Si": 0.02, "Hf": 0.0, "La": 0.04, "Lu": 0.03}, "lowest_empty_state_shares": {"O": 0.38, "Si": 0.0, "Hf": 0.47, "La": 0.15, "Lu": 0.0}, "threshold_shift_V": -0.115, "largest_force_left_eV_per_angstrom": 0.222, "dopants": {"La": {"effective_coordination_number": 5.63, "oxygen_bond_angstrom": 2.461, "share_of_its_oxygens_on_Si": 0.23, "share_of_its_oxygens_on_Hf": 0.71}, "Lu": {"effective_coordination_number": 4.92, "oxygen_bond_angstrom": 2.194, "share_of_its_oxygens_on_Si": 0.46, "share_of_its_oxygens_on_Hf": 0.42}}, "Si_O_Si_bridges": 39, "oxygens_on_one_Si": 17, "O_O_bonds": 0}, "structure_from_the_learned_potentials": {"cell_angstrom": [10.5, 10.5, 31.0], "elements": "O O O O Si O Si O O O O O Si O O Si Si Si O Si Si O O O Si O Si O O Si O O O Si O O O O O Si Si O O Si O O O O O Si Si O O O O O O Si Si O Si O O O Si Si O O Si O O Si O Hf Hf O O O O O O O O O O O O Hf O O Hf Hf O O O Hf Hf O O Hf O Hf Hf O Hf Hf Hf Hf O O Hf O Hf O O O O O O O O O O Hf O O O O Hf Hf Hf Hf O O O O Hf O Hf O O Hf O O La Lu O O Lu Lu O O O O O Lu La O O La Lu O O La O O O Lu La O O O La O", "tags": "010011110010000101000110111100010010000011101100100010111111000110101101212112222211122112221222111211121121112222121111211121222112122222212111111111111111111111111111111111", "positions_angstrom": [[7.958, 3.794, 7.804], [6.308, 8.702, 10.184], [5.118, 6.359, 5.504], [9.864, 5.05, 6.253], [2.898, 9.72, 9.698], [0.806, 2.855, 9.955], [3.156, 4.632, 10.997], [8.889, 9.077, 15.512], [9.252, 0.925, 7.956], [0.346, 1.408, 5.823], [6.427, 1.003, 12.358], [6.62, 9.999, 7.818], [1.799, 3.466, 8.767], [5.679, 4.941, 7.593], [5.818, 0.955, 5.645], [1.897, 7.39, 11.151], [1.825, 1.175, 6.5], [6.849, 7.426, 11.01], [1.164, 7.209, 6.711], [4.845, 2.131, 6.196], [5.746, 4.946, 5.96], [4.676, 4.498, 11.689], [6.403, 3.597, 9.896], [1.703, 10.051, 6.506], [1.003, 1.363, 10.646], [6.044, 6.181, 10.355], [7.117, 3.121, 15.184], [7.314, 4.755, 12.167], [5.318, 7.782, 7.834], [0.31, 5.913, 7.285], [3.46, 8.271, 6.159], [2.361, 4.082, 12.266], [8.858, 8.914, 8.985], [5.643, 9.071, 8.767], [2.78, 8.757, 11.003], [2.117, 8.838, 8.584], [7.311, 4.863, 5.496], [4.976, 3.59, 5.444], [1.847, 2.175, 7.788], [2.095, 8.552, 6.986], [9.548, 7.546, 9.6], [7.452, 8.762, 17.676], [7.829, 0.641, 10.156], [9.296, 1.217, 6.326], [8.306, 4.063, 14.623], [3.161, 3.818, 9.576], [4.357, 10.012, 9.085], [9.771, 6.56, 8.31], [0.446, 7.592, 10.431], [6.4, 3.652, 8.277], [5.002, 7.804, 6.234], [8.697, 2.614, 5.75], [1.787, 6.979, 15.28], [8.28, 0.032, 5.777], [10.364, 0.275, 10.207], [1.819, 7.079, 12.721], [4.682, 7.507, 16.751], [9.063, 0.03, 9.278], [7.727, 1.362, 11.589], [2.73, 6.138, 10.539], [6.719, 10.214, 6.181], [3.318, 1.574, 5.922], [5.481, 2.404, 7.706], [1.194, 1.482, 12.228], [7.494, 8.577, 16.06], [8.514, 4.124, 6.308], [2.36, 0.682, 10.047], [6.064, 8.851, 5.556], [6.199, 4.727, 11.058], [8.438, 7.122, 10.717], [1.253, 4.799, 8.018], [0.833, 7.404, 14.017], [6.209, 2.342, 23.732], [4.836, 9.393, 20.971], [7.674, 2.34, 25.125], [8.914, 3.906, 18.52], [4.93, 3.231, 19.314], [0.956, 5.842, 23.736], [0.956, 9.347, 23.732], [0.959, 2.346, 23.742], [8.932, 9.356, 23.535], [3.72, 7.596, 25.491], [2.4, 6.392, 18.193], [5.232, 5.789, 14.555], [6.708, 3.812, 16.647], [6.526, 4.088, 25.554], [3.683, 9.357, 23.536], [8.674, 8.97, 21.448], [4.864, 0.655, 21.871], [3.718, 4.094, 25.502], [5.096, 7.591, 24.026], [7.679, 5.839, 25.124], [6.553, 5.505, 18.596], [1.281, 7.595, 25.544], [8.934, 2.343, 23.543], [5.09, 0.593, 24.024], [7.686, 10.475, 18.831], [10.2, 7.549, 21.947], [7.574, 1.558, 15.287], [10.34, 0.595, 24.027], [2.894, 1.224, 19.831], [0.397, 4.052, 19.02], [3.47, 8.157, 18.296], [6.532, 7.59, 25.55], [9.168, 5.743, 21.463], [1.842, 5.334, 16.385], [7.679, 9.344, 25.121], [9.184, 2.291, 21.356], [9.405, 9.169, 19.674], [0.126, 2.303, 19.967], [2.428, 5.842, 25.121], [6.206, 9.342, 23.736], [2.427, 2.344, 25.13], [8.966, 4.094, 25.498], [10.157, 4.038, 21.952], [1.274, 0.592, 25.553], [0.026, 5.302, 17.164], [10.346, 5.856, 19.847], [7.708, 7.103, 21.012], [9.37, 0.587, 17.912], [8.966, 0.592, 25.499], [4.942, 9.506, 18.977], [2.929, 8.557, 20.369], [7.046, 3.277, 18.724], [6.523, 0.593, 25.55], [7.763, 1.808, 20.088], [3.716, 0.595, 25.498], [1.278, 4.096, 25.556], [10.344, 7.595, 24.022], [3.532, 4.624, 18.816], [6.006, 5.793, 20.881], [10.342, 4.092, 24.03], [7.647, 4.463, 20.883], [8.933, 5.845, 23.538], [8.97, 7.596, 25.492], [3.686, 5.84, 23.538], [2.427, 9.347, 25.12], [3.683, 2.347, 23.544], [5.091, 4.089, 24.029], [1.966, 3.624, 17.867], [6.207, 5.838, 23.739], [5.66, 5.781, 16.579], [5.11, 7.528, 21.867], [6.958, 9.712, 20.713], [0.163, 3.318, 13.43], [3.873, 2.465, 21.248], [6.288, 9.281, 15.234], [4.344, 6.225, 19.798], [5.601, 0.686, 14.319], [3.964, 4.147, 13.926], [2.049, 4.1, 14.857], [9.855, 0.449, 21.811], [0.644, 8.992, 14.047], [5.71, 2.988, 14.348], [8.937, 2.165, 12.132], [5.05, 7.965, 14.14], [8.832, 6.479, 18.084], [6.503, 1.362, 17.959], [7.408, 6.902, 15.855], [2.106, 0.177, 14.032], [9.367, 0.582, 15.82], [2.403, 9.688, 17.735], [3.984, 4.743, 16.78], [2.505, 6.522, 21.423], [6.629, 7.556, 12.623], [4.179, 9.691, 13.546], [5.014, 4.323, 21.876], [7.994, 5.986, 13.743], [0.912, 0.074, 19.469], [0.378, 1.609, 14.893], [2.299, 4.353, 20.408], [3.871, 1.154, 15.496], [4.094, 1.1, 17.763], [10.037, 6.426, 13.847]]}, "structure_after_r2SCAN": {"cell_angstrom": [10.5, 10.5, 31.0], "elements": "O O O O Si O Si O O O O O Si O O Si Si Si O Si Si O O O Si O Si O O Si O O O Si O O O O O Si Si O O Si O O O O O Si Si O O O O O O Si Si O Si O O O Si Si O O Si O O Si O Hf Hf O O O O O O O O O O O O Hf O O Hf Hf O O O Hf Hf O O Hf O Hf Hf O Hf Hf Hf Hf O O Hf O Hf O O O O O O O O O O Hf O O O O Hf Hf Hf Hf O O O O Hf O Hf O O Hf O O La Lu O O Lu Lu O O O O O Lu La O O La Lu O O La O O O Lu La O O O La O", "tags": "010011110010000101000110111100010010000011101100100010111111000110101101212112222211122112221222111211121121112222121111211121222112122222212111111111111111111111111111111111", "positions_angstrom": [[7.958, 3.794, 7.804], [6.302, 8.678, 10.163], [5.118, 6.359, 5.504], [9.864, 5.05, 6.253], [2.912, 9.682, 9.719], [0.768, 2.83, 9.915], [3.126, 4.552, 11.067], [8.32, 8.977, 15.395], [9.252, 0.925, 7.956], [0.346, 1.408, 5.823], [6.011, 0.82, 12.135], [6.62, 9.999, 7.818], [1.799, 3.466, 8.767], [5.679, 4.941, 7.593], [5.818, 0.955, 5.645], [1.84, 7.368, 11.17], [1.825, 1.175, 6.5], [6.822, 7.347, 10.904], [1.164, 7.209, 6.711], [4.845, 2.131, 6.196], [5.746, 4.946, 5.96], [4.654, 4.528, 11.608], [6.404, 3.53, 9.889], [1.703, 10.051, 6.506], [0.933, 1.35, 10.634], [6.065, 6.115, 10.192], [6.656, 3.214, 15.01], [7.294, 4.803, 12.09], [5.318, 7.782, 7.834], [0.31, 5.913, 7.285], [3.46, 8.271, 6.159], [2.304, 3.964, 12.302], [8.858, 8.914, 8.985], [5.643, 9.071, 8.767], [2.89, 8.614, 10.959], [2.117, 8.838, 8.584], [7.311, 4.863, 5.496], [4.976, 3.59, 5.444], [1.847, 2.175, 7.788], [2.095, 8.552, 6.986], [9.535, 7.55, 9.59], [6.605, 8.918, 17.363], [7.709, 0.589, 10.078], [9.296, 1.217, 6.326], [7.948, 4.1, 14.605], [3.133, 3.792, 9.606], [4.357, 10.012, 9.085], [9.771, 6.56, 8.31], [0.428, 7.626, 10.423], [6.4, 3.652, 8.277], [5.002, 7.804, 6.234], [8.697, 2.614, 5.75], [1.116, 7.324, 15.288], [8.28, 0.032, 5.777], [10.283, 0.283, 10.206], [1.693, 7.252, 12.776], [4.006, 7.612, 16.723], [9.007, 0.027, 9.264], [7.382, 1.213, 11.512], [2.601, 6.05, 10.66], [6.719, 10.214, 6.181], [3.318, 1.574, 5.922], [5.481, 2.404, 7.706], [0.941, 1.536, 12.217], [6.831, 8.591, 15.784], [8.514, 4.124, 6.308], [2.303, 0.598, 10.146], [6.064, 8.851, 5.556], [6.149, 4.7, 11.006], [8.423, 7.107, 10.689], [1.253, 4.799, 8.018], [0.397, 7.552, 13.83], [5.282, 2.418, 23.447], [4.019, 9.488, 20.674], [6.747, 2.416, 24.839], [8.074, 4.161, 18.503], [4.085, 3.269, 19.032], [0.029, 5.919, 23.45], [0.029, 9.423, 23.446], [0.032, 2.422, 23.456], [8.005, 9.432, 23.249], [2.793, 7.672, 25.205], [1.65, 6.531, 17.976], [4.474, 5.962, 14.378], [6.061, 3.933, 16.404], [5.599, 4.164, 25.269], [2.756, 9.433, 23.25], [7.852, 9.08, 21.12], [3.958, 0.734, 21.574], [2.791, 4.17, 25.216], [4.169, 7.667, 23.74], [6.752, 5.916, 24.838], [5.634, 5.539, 18.446], [0.354, 7.671, 25.258], [8.007, 2.42, 23.257], [4.163, 0.669, 23.739], [6.807, 10.621, 18.502], [9.29, 7.645, 21.69], [7.01, 1.611, 15.147], [9.413, 0.672, 23.741], [1.998, 1.369, 19.492], [-0.395, 4.198, 18.831], [2.638, 8.366, 17.97], [5.604, 7.667, 25.265], [8.3, 5.8, 21.217], [0.953, 5.562, 16.212], [6.752, 9.42, 24.835], [8.282, 2.411, 21.052], [8.609, 9.159, 19.341], [-0.74, 2.395, 19.691], [1.501, 5.919, 24.835], [5.279, 9.418, 23.45], [1.5, 2.42, 24.844], [8.039, 4.171, 25.212], [9.318, 4.108, 21.667], [0.348, 0.669, 25.268], [-0.829, 5.563, 17.04], [9.688, 6.002, 19.742], [6.914, 7.157, 20.558], [8.561, 0.667, 17.623], [8.039, 0.668, 25.214], [4.081, 9.706, 18.679], [2.094, 8.671, 20.017], [6.214, 3.432, 18.454], [5.596, 0.669, 25.264], [6.91, 1.905, 19.751], [2.79, 0.672, 25.212], [0.351, 4.173, 25.27], [9.416, 7.672, 23.737], [2.765, 4.749, 18.531], [5.138, 5.865, 20.696], [9.415, 4.168, 23.744], [6.762, 4.498, 20.81], [8.006, 5.922, 23.253], [8.044, 7.673, 25.206], [2.759, 5.917, 23.253], [1.5, 9.424, 24.834], [2.756, 2.424, 23.258], [4.164, 4.165, 23.744], [1.135, 3.827, 17.598], [5.28, 5.915, 23.453], [4.928, 5.95, 16.333], [4.346, 7.663, 21.595], [6.125, 9.801, 20.379], [-0.307, 3.363, 13.276], [2.962, 2.583, 20.968], [5.724, 9.224, 14.8], [3.449, 6.249, 19.686], [5.095, 0.844, 14.074], [3.328, 3.928, 14.245], [1.226, 4.322, 14.729], [8.918, 0.524, 21.486], [-0.005, 9.084, 13.635], [5.384, 3.131, 14.007], [8.504, 1.976, 12.247], [4.496, 7.999, 13.486], [8.013, 6.778, 18.047], [5.648, 1.477, 17.625], [6.782, 6.904, 15.73], [1.565, 0.218, 14.065], [8.771, 0.548, 15.532], [1.63, 9.913, 17.267], [3.264, 4.795, 16.513], [1.473, 6.613, 21.022], [6.423, 7.486, 12.482], [3.627, 9.88, 13.453], [4.128, 4.351, 21.623], [7.71, 6.051, 13.735], [0.028, 0.236, 19.106], [-0.152, 1.646, 14.817], [1.471, 4.396, 20.113], [3.304, 1.756, 15.077], [3.273, 1.322, 17.52], [9.762, 6.401, 13.605]]}, "run_times": ["melt and quench of 2 cells with the learned potential PET-MAD, 64 runs (174 atoms): 2,757 to 5,370 s each on 4 vCPUs (AMD EPYC, Intel Xeon).", "r²SCAN relaxation, 128 runs (174 atoms): 119 to 1,285 s each on 16 vCPUs (AMD EPYC, Intel Xeon).", "HSE06 single point, 3 runs (174 atoms): 583 to 1,109 s each on 16 vCPUs (AMD EPYC, Intel Xeon)."]}